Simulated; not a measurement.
{"formula": "MgPt3Ga3", "space_group": "R-3", "property": "electric field gradients and quadrupole couplings", "method": {"name": "r²SCAN", "program": "dft", "known_error": "These runs use's own PAW data, which differ from the ground state's."}, "notes": ["The gradients are for atoms at rest. Vzz is the tensor's principal value of largest size. A coupling is the size of eQVzz/h, for the isotope's tabulated quadrupole moment Q (Stone, IAEA, INDC(NDS)-0833, 2021).", "Spin–orbit coupling is left out, which can move the gradients at and beside Pt. In our tests it moved some heavy elements' by next to nothing, and Bi's in Bi₂Se₃ by over half.", "We haven't compared a gradient at Pt with measurement, so the known error doesn't cover it."], "caution": "Some of these results are doubtful; see the notes after them.", "structure": {"cell": {"a": 6.764, "c": 17.256}, "sites": [["Mg", "6c", 0, 0, 0.1617], ["Pt", "18f", 0.0084, 0.2588, 0.5665], ["Ga", "18f", 0.0191, 0.4078, 0.3811]], "relaxed_in": "r²SCAN", "starting_structure": "a calculated one from the Alexandria database"}, "values": {"sites": {"Mg": {"Vzz_1e21_V_per_m2": 1.0, "asymmetry": 0.0, "isotope": "25Mg", "quadrupole_coupling_size_MHz": 4.8, "highest_NQR_line_MHz": 1.44}, "Pt": {"Vzz_1e21_V_per_m2": 14.3, "asymmetry": 0.26, "Vzz_axis": "at 71° to its shortest bond (to Ga)"}, "Ga": {"Vzz_1e21_V_per_m2": 7.84, "asymmetry": 0.54, "isotope": "69Ga", "quadrupole_coupling_size_MHz": 32.4, "highest_NQR_line_MHz": 17.0}}}, "ground_state": {"method": "r²SCAN", "program": "dft", "energy_above_hull_meV_per_atom": 25, "magnetic_order": "none"}, "notes_on_the_results": {"notes": ["By Löwdin's projections in the DFT code, Pt's d orbitals hold 9.08 electrons, and dxy + dx²−y² − (dxz + dyz)/2 − dz² is −0.14, with z along the axis of Vzz. These counts move charge from anions to cations, so they compare only between sites with like neighbours, and to about 0.03 electron. A positive imbalance makes Vzz more positive, but uneven p orbitals, which aren't counted, often outweigh it.", "The gradient at Pt is what is left of large parts that cancel.", "At Mg and Ga, a coarser mesh of k-points may change the gradient by up to a quarter, or by 0.04 × 10²¹ V/m² where it is small."]}, "run_times": {"this_property": ["r²SCAN single point with electric field gradients (14 atoms, 10×10×10 k-mesh): 2.8 min on 4 vCPUs (Intel Xeon).", "r²SCAN single point with electric field gradients on a coarser k-mesh as a check (14 atoms, 432 k-points): 79 s on 4 vCPUs (Intel Xeon).", "r²SCAN single point (14 atoms, 432 k-points): 17 s on 16 vCPUs (AMD EPYC).", "Together these used 21 vCPU-minutes."]}}